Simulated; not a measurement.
{"material": "amorphous Hf₉₁Lu₉ oxide", "family": "amorphous high-κ oxides", "design": {"base": "Hf", "second": "Lu", "second_percent": 9, "third": null, "third_percent": 0, "fourth": null, "fourth_percent": 0, "nitrogen": 0}, "nominal_atomic_percent": {"Hf": 30.8, "Lu": 3.05, "O": 66.16}, "method": "One cell of this glass, which learned potentials quenched from the melt and DFT then relaxed. One cell's values scatter about the glass's. Springs kept the hot anions from pairing. So fast a quench leaves more disorder than a real glass has, and the composition may really crystallise or unmix. VASP then calculated the cells in r²SCAN+rVV10 at one k-point, without spin. A cell counts as relaxed if no force is over 0.15 eV/Å. A learned potential proposes how the ions follow a strain or a field, and directions in which it slides are pinned. That can leave one cell's modulus a fifth too high. The moduli are Voigt's averages, an upper bound. Neighbours are counted within 1.32 times the cation's usual distance to its three nearest anions, and their means are over the cations. The mean bond length averages each kind of bond's median. The formation energy is from the elements' crystals and molecules, whose runs had their own cutoff and k-meshes, with no correction. The electrons' responses are plain r²SCAN's. The spectrum is of independent electrons on a finer mesh, with the empty bands raised by HSE06's shift. Tauc's line is fitted where α is 30,000 to 200,000 per cm, and no gap is given where it ends well below the cells' lowest transitions. The index is at 633 nm, from ε∞ in a finite field, with that spectrum's dispersion.", "check_against_measurements": {"summary": "Against measurements on dense films and bulk glasses of oxides and oxynitrides, this method's mean error, and its root-mean-square error in a change, were: density 1% low and 5% (45 cases); Young's modulus 18% low and 21% (29 cases); index 1% high and 3% (34 cases); dielectric constant κ 3% low and 37% (76 cases); Tauc gap 13% low and 23% (31 cases, and 1 with no value). Over amorphous materials of all sorts, they were 1% high and 2% for 50 bond lengths, and 1% high and 13% for 53 coordination numbers. No formation energy or thermal conductivity was compared.", "properties": {"density": {"bar": "met", "least_change_taken_as_resolved": "12%"}, "Young's modulus": {"bar": "missed, with an error in a change of 21% (23% among films), against a bar of 11% and 64% for predicting no change", "least_change_taken_as_resolved": "26%"}, "refractive index": {"bar": "missed, with an error in a change of 4.1% among films, against a bar of 3.5% and 19% for predicting no change", "least_change_taken_as_resolved": "7%"}, "dielectric constant κ": {"bar": "missed, with an error in a change of 37% (45% among films), against a bar of 15% and 90% for predicting no change", "least_change_taken_as_resolved": "57%"}, "Tauc gap": {"bar": "missed, with an error in a change of 23%, against a bar of 9% and 39% for predicting no change", "least_change_taken_as_resolved": "26%"}, "mean bond length": {"bar": "missed, with an error in a change of 2.7% among films, against a bar of 2% and 22% for predicting no change", "least_change_taken_as_resolved": "4%"}, "mean coordination number": {"bar": "missed, with an error in a change of 13% (15% among films), against a bar of 10% and 69% for predicting no change", "least_change_taken_as_resolved": "17%"}}}, "atoms_in_the_cell": {"Hf": 31, "Lu": 2, "O": 65}, "density_g_per_cm3": 9.355, "youngs_modulus_gpa": 127.216, "mean_coordination": 6.394, "mean_bond_length_angstrom": 2.112, "formation_energy_ev_per_atom": -3.722, "bulk_modulus_gpa": 124.607, "shear_modulus_gpa": 47.831, "failures": [], "structure_from_the_learned_potential": {"cubic_cell_side_angstrom": 10.78, "positions_angstrom": {"Hf": [[1.423, 6.865, 5.114], [3.429, 3.189, 3.198], [5.604, 3.394, 6.748], [8.001, 2.948, 8.95], [6.104, 8.125, 8.559], [5.534, 8.439, 1.267], [0.249, 2.574, 0.324], [4.209, 10.739, 7.322], [10.535, 1.768, 3.685], [9.406, 10.725, 8.415], [2.771, 10.064, 3.373], [2.699, 10.488, 10.541], [1.13, 8.27, 8.002], [4.116, 6.695, 6.677], [5.895, 0.614, 10.131], [5.883, 3.556, 0.608], [0.292, 8.222, 2.152], [2.821, 5.828, 0.238], [8.871, 8.194, 10.364], [8.427, 6.938, 3.403], [8.636, 0.442, 0.924], [0.844, 4.886, 2.612], [0.215, 5.107, 8.724], [5.771, 8.464, 4.606], [2.269, 3.695, 6.228], [8.776, 5.167, 0.388], [1.481, 0.537, 5.982], [7.695, 3.525, 3.497], [2.982, 2.897, 9.247], [7.486, 0.835, 5.859], [7.964, 5.841, 6.569]], "Lu": [[5.761, 0.801, 2.76], [9.477, 9.221, 5.483]], "O": [[3.873, 3.838, 7.682], [7.196, 4.545, 10.103], [9.539, 8.682, 3.445], [3.959, 3.303, 5.137], [7.973, 5.33, 4.539], [9.276, 0.66, 4.887], [5.04, 1.733, 0.773], [1.142, 6.565, 1.271], [1.848, 9.664, 1.471], [10.766, 7.661, 6.255], [5.659, 10.078, 8.6], [5.514, 1.213, 6.623], [7.373, 4.692, 1.845], [9.026, 6.984, 1.389], [5.746, 5.476, 6.374], [7.743, 7.755, 5.223], [6.867, 2.697, 5.133], [9.651, 6.38, 9.804], [3.954, 0.978, 9.27], [10.63, 6.427, 3.581], [10.295, 1.268, 1.74], [2.716, 1.488, 7.224], [4.157, 7.132, 0.801], [1.553, 6.648, 9.161], [4.169, 4.196, 10.486], [3.565, 1.162, 3.059], [1.896, 1.559, 10.55], [0.999, 0.069, 4.051], [9.662, 3.509, 3.794], [2.883, 4.846, 2.039], [8.593, 1.627, 7.555], [7.501, 1.961, 10.775], [1.713, 8.274, 3.679], [2.463, 8.096, 6.528], [9.911, 1.185, 10.01], [7.457, 4.05, 7.376], [4.565, 6.966, 8.628], [10.215, 8.893, 9.007], [4.515, 9.897, 0.22], [6.522, 10.42, 4.545], [5.261, 8.598, 6.636], [6.821, 7.892, 10.533], [8.022, 10.188, 9.829], [2.383, 9.645, 8.798], [9.796, 9.409, 0.911], [2.309, 5.679, 6.627], [7.803, 1.663, 2.594], [1.745, 4.805, 4.442], [6.613, 7.64, 2.833], [5.395, 3.304, 2.677], [8.143, 9.993, 6.968], [0.968, 2.349, 5.338], [0.174, 10.266, 7.023], [4.686, 9.412, 2.983], [3.224, 10.394, 5.45], [9.837, 5.299, 7.165], [7.742, 7.241, 7.984], [4.237, 7.183, 4.714], [1.363, 2.835, 2.539], [10.173, 4.168, 1.381], [1.565, 4.146, 10.409], [9.759, 3.773, 9.761], [6.025, 2.425, 8.854], [1.318, 3.491, 8.05], [6.766, 10.349, 1.263]]}}, "structure_relaxed_by_dft": {"cubic_cell_side_angstrom": 10.711, "positions_angstrom": {"Hf": [[1.724, 6.89, 5.031], [3.426, 3.254, 3.174], [5.563, 3.324, 6.695], [7.969, 2.96, 8.85], [5.978, 7.953, 8.607], [5.502, 8.404, 1.356], [0.267, 2.592, 0.213], [4.113, 10.632, 7.316], [10.419, 1.785, 3.613], [9.319, 10.648, 8.341], [2.713, 10.07, 3.304], [2.695, 10.472, 10.46], [1.131, 8.276, 7.916], [3.994, 6.344, 6.916], [5.876, 0.578, 10.059], [5.882, 3.536, 0.567], [0.273, 8.168, 2.09], [2.854, 5.866, 0.119], [8.787, 8.107, 10.238], [8.379, 6.852, 3.373], [8.6, 0.435, 0.91], [0.884, 4.892, 2.562], [0.331, 5.129, 8.554], [5.608, 8.223, 4.664], [2.197, 3.672, 6.16], [8.778, 5.136, 0.331], [1.467, 0.6, 5.947], [7.611, 3.519, 3.475], [3.019, 2.916, 9.142], [7.386, 0.736, 5.831], [7.893, 5.864, 6.543]], "Lu": [[5.751, 0.808, 2.813], [9.475, 9.171, 5.378]], "O": [[3.833, 4.082, 7.587], [7.175, 4.552, 9.989], [9.414, 8.634, 3.343], [3.949, 3.293, 5.136], [7.887, 5.258, 4.529], [9.166, 0.66, 4.825], [5.046, 1.712, 0.78], [1.169, 6.551, 1.22], [1.81, 9.682, 1.425], [0.189, 7.758, 6.13], [5.545, 9.902, 8.565], [5.478, 1.161, 6.656], [7.388, 4.657, 1.799], [8.952, 6.947, 1.348], [5.735, 5.471, 6.344], [7.739, 7.651, 5.226], [6.735, 2.582, 5.045], [9.701, 6.355, 9.727], [3.958, 0.986, 9.198], [10.587, 6.408, 3.516], [10.276, 1.298, 1.655], [2.778, 1.588, 7.133], [4.091, 7.167, 0.881], [1.595, 6.711, 9.146], [4.178, 4.185, 10.381], [3.561, 1.2, 3.063], [1.96, 1.626, 10.483], [0.947, 0.095, 4.053], [9.601, 3.543, 3.704], [2.901, 4.82, 1.939], [8.433, 1.573, 7.485], [7.461, 1.961, 10.672], [1.682, 8.305, 3.596], [2.637, 7.947, 6.665], [9.853, 1.204, 9.879], [7.424, 3.994, 7.241], [4.436, 6.737, 8.829], [10.142, 8.852, 8.933], [4.486, 9.863, 0.265], [6.396, 10.173, 4.6], [5.256, 8.207, 6.678], [6.745, 7.829, 10.546], [7.91, 10.145, 9.761], [2.393, 9.699, 8.664], [9.73, 9.356, 0.839], [1.946, 5.593, 6.758], [7.82, 1.633, 2.581], [1.895, 4.818, 4.374], [6.486, 7.468, 2.911], [5.417, 3.307, 2.656], [8.105, 9.855, 6.905], [0.887, 2.383, 5.297], [0.186, 10.281, 7.005], [4.577, 9.264, 3.075], [3.157, 10.29, 5.45], [9.751, 5.356, 7.098], [7.699, 7.183, 8.094], [3.896, 6.938, 4.807], [1.391, 2.84, 2.582], [10.186, 4.148, 1.304], [1.598, 4.191, 10.241], [9.725, 3.783, 9.597], [5.934, 2.489, 8.796], [1.278, 3.36, 7.993], [6.733, 10.263, 1.319]]}}, "run_times": ["melt and quench on the learned potential PET-MAD-S 1.6 (with VASP's single points, to correct its pressure), 6 runs (98 to 103 atoms): 5,828 to 15,591 s each on 4 vCPUs (AMD EPYC).", "r²SCAN+rVV10 relaxation in VASP, 6 runs (98 to 103 atoms): 884 to 3,746 s each on 16 vCPUs (AMD EPYC, Intel Xeon).", "r²SCAN response to a field in VASP, 4 runs (98 to 103 atoms): 1,812 to 2,919 s each on 16 vCPUs (AMD EPYC).", "r²SCAN+rVV10 force constants in VASP, 4 runs (98 to 103 atoms): 861 to 1,534 s each on 16 vCPUs (AMD EPYC).", "r²SCAN+rVV10 elastic constants in VASP, 6 runs (98 to 103 atoms): 1,092 to 2,067 s each on 16 vCPUs (AMD EPYC, Intel Xeon).", "HSE06 levels in VASP, 4 runs (98 to 103 atoms): 309 to 585 s each on 16 vCPUs (AMD EPYC).", "r²SCAN optical spectrum in VASP, 4 runs (98 to 103 atoms): 700 to 1,945 s each on 16 vCPUs (AMD EPYC, Intel Xeon)."]}